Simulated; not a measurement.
{"formula": "C16H15Cl2NO2S", "space_group": "P-1", "property": "orbital make-up of the electronic states", "method": {"name": "r²SCAN+rVV10, with Löwdin's projections of the states", "program": "our DFT code", "known_error": "In our tests on 61 crystals, our DFT code and VASP agreed within 0.05 eV on a centre and 1 point on a share nine times in ten, but another choice of orbitals often changes a share by 10 to 60% of itself, and typically moves a centre by 0.1 eV, or by 0.3 for an early metal's d and 0.7 for a metal's p."}, "notes": ["Our DFT code projects the states on free atoms' orbitals, made orthogonal by Löwdin's method, and our own script averages over energy, so counts and shares are approximate.", "A shell's centre is the mean energy of the middle 80% of its filled states, over all its element's atoms, and its marks are the means around their 10% and 90% points. Its count includes its share of the bonds, so a formally empty shell has one too.", "Energies are from the valence-band top, and states are counted down to −12 eV. A shell may have gaps between its marks, so its centre is a mean and needn't be a level. Weight in a distant band can pull a mark far out, and the centre too.", "The shares of the highest filled and the lowest empty state are means over any states that are degenerate with them. Those within 0.3 eV can differ, since a flatter band nearby can outweigh that state.", "The rest of the states lies in shells that aren't named, such as most elements' outer s, or in no orbital, as between the atoms.", "The remaining notes are on the crystal's structure and ground state.", "In a crystal of molecules, the gap in r²SCAN+rVV10 was typically 35 to 45% narrower than by G₀W₀ in our tests."], "caution": "Some of these results are doubtful; see the notes after them.", "structure": {"cell": {"a": 8.212, "b": 9.001, "c": 10.551, "alpha": 92.44, "beta": 100.12, "gamma": 92.24}, "sites": [["C", "2i", 0.0398, 0.4113, 0.3381], ["C", "2i", 0.1235, 0.6146, 0.6742], ["C", "2i", 0.1333, 0.9209, 0.1875], ["C", "2i", 0.1724, 0.1331, 0.5953], ["C", "2i", 0.2067, 0.2623, 0.6742], ["C", "2i", 0.2538, 0.1506, 0.1055], ["C", "2i", 0.2682, 0.1001, 0.5024], ["C", "2i", 0.2783, 0.0136, 0.1619], ["C", "2i", 0.3379, 0.3598, 0.6603], ["C", "2i", 0.3859, 0.4968, 0.7474], ["C", "2i", 0.3859, 0.2386, 0.081], ["C", "2i", 0.3991, 0.1969, 0.4879], ["C", "2i", 0.4263, 0.9474, 0.8301], ["C", "2i", 0.4335, 0.326, 0.5667], ["C", "2i", 0.4396, 0.9654, 0.1924], ["C", "2i", 0.4541, 0.8109, 0.8853], ["H", "2i", 0.037, 0.9916, 0.2115], ["H", "2i", 0.0708, 0.0572, 0.6066], ["H", "2i", 0.0794, 0.8522, 0.1014], ["H", "2i", 0.1254, 0.3745, 0.4194], ["H", "2i", 0.1315, 0.288, 0.7465], ["H", "2i", 0.1296, 0.1898, 0.0827], ["H", "2i", 0.1694, 0.8454, 0.2647], ["H", "2i", 0.2416, -0.0009, 0.4416], ["H", "2i", 0.3016, 0.985, 0.8063], ["H", "2i", 0.365, 0.3448, 0.0378], ["H", "2i", 0.4562, 0.466, 0.8395], ["H", "2i", 0.4738, 0.1714, 0.4154], ["H", "2i", 0.4664, 0.5717, 0.7038], ["H", "2i", 0.461, 0.8586, 0.2348], ["H", "2i", 0.463, 0.5993, 0.4429], ["O", "2i", 0.1407, 0.7852, 0.8999], ["O", "2i", 0.3343, 0.6077, 0.0153], ["N", "2i", 0.2416, 0.5754, 0.7768], ["S", "2i", 0.2837, 0.6974, 0.9069], ["Cl", "2i", 0.1289, 0.5021, 0.2266], ["Cl", "2i", 0.1956, 0.709, 0.5506]], "relaxed_in": "r²SCAN+rVV10", "starting_structure": "a measured one from the Crystallography Open Database"}, "values": {"filled_shells": {"C 2p": {"electrons_per_atom": 2.9, "centre_eV": -4.32, "lower_mark_eV": -8.9, "upper_mark_eV": -0.6}, "H 1s": {"electrons_per_atom": 0.7, "centre_eV": -5.25, "lower_mark_eV": -9.6, "upper_mark_eV": -2.4}, "O 2p": {"electrons_per_atom": 4.8, "centre_eV": -3.44, "lower_mark_eV": -7.0, "upper_mark_eV": -1.9}, "N 2p": {"electrons_per_atom": 3.6, "centre_eV": -4.84, "lower_mark_eV": -10.5, "upper_mark_eV": -0.8}, "S 3p": {"electrons_per_atom": 1.6, "centre_eV": -7.22, "lower_mark_eV": -10.3, "upper_mark_eV": -3.8}, "Cl 3p": {"electrons_per_atom": 5.0, "centre_eV": -2.98, "lower_mark_eV": -6.4, "upper_mark_eV": -0.9}}, "shares_within_0.3_eV_of_the_valence_band_top_percent": {"C 2p": 55, "Cl 3p": 30, "N 2p": 9, "H 1s": 2, "O 2p": 1, "S 3p": 1, "the rest": 2}, "shares_within_0.3_eV_of_the_conduction_band_bottom_percent": {"C 2p": 74, "S 3p": 7, "O 2p": 4, "Cl 3p": 3, "H 1s": 3, "N 2p": 2, "the rest": 9}, "shares_of_the_highest_filled_state_percent": {"C 2p": 56, "Cl 3p": 29, "N 2p": 9, "H 1s": 3, "O 2p": 1, "S 3p": 1, "the rest": 2}, "shares_of_the_lowest_empty_state_percent": {"C 2p": 74, "S 3p": 7, "O 2p": 4, "N 2p": 3, "H 1s": 2, "Cl 3p": 2, "the rest": 9}}, "ground_state": {"method": "r²SCAN+rVV10", "program": "our DFT code", "energy_above_hull_meV_per_atom": 267, "magnetic_order": "none"}, "notes_on_the_results": {"notes": ["What a shell has below the lowest energy that is counted, as in the 2s bands of N, O and F, is left out, so its count can be short. That limit may run through a band here, so the marks and centres of N 2p and S 3p may depend on it."]}, "run_times": {"this_property": ["Our DFT code, r²SCAN+rVV10 single point with density of states (74 atoms, 3×3×3 k-mesh, 294-point k-mesh for the density of states): 7.1 min on 16 vCPUs (Intel Xeon)."]}}